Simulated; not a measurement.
{"formula": "CuInTe2", "space_group": "I-42d", "property": "sound speeds, the Debye temperature, and rough estimates of the thermal conductivity", "method": {"name": "Christoffel's equation for sound, starting from the crystal as relaxed in MS2", "program": "VASP 6.6.1", "run_in": "MS2", "by_quantity": ["Debye temperature, longitudinal speed of sound, transverse speed of sound: MS2, from the elastic constants"], "in_general": "The elastic constants, from strained cells in the ground state's own method, give the speeds and the Debye temperature. Cahill's model gives the conductivity of a glass, and Slack's formula a rough one for the crystal, with no scattering calculated and the anharmonicity guessed from Poisson's ratio. In our test on 51 measured crystals, with r²SCAN's elastic constants, Slack's was typically off by a factor of 2.6, either way. The ground state's own program gives the stresses. Our own scripts fit the elastic constants to them, and apply the published formulas."}, "structure": {"cell": {"a": 6.191, "c": 12.346}, "sites": [["Cu", "4a", 0, 0, 0], ["In", "4b", 0, 0, 0.5], ["Te", "8d", 0.2126, 0.25, 0.125]], "relaxed_in": "MS2", "starting_structure": "a measured one from the Crystallography Open Database"}, "values": {"longitudinal_sound_speed_of_a_polycrystal_in_km/s": 3.61, "shear_sound_speed_of_a_polycrystal_in_km/s": 1.87, "Debye_mean_of_the_sound_speeds_in_km/s": 2.07, "highest_sound_speed_in_any_direction_in_km/s": 3.84, "lowest_sound_speed_in_any_direction_in_km/s": 1.48, "acoustic_impedance_of_a_polycrystal_in_MRayl": 21.9, "Debye_temperature_from_the_elastic_constants_in_K": 200, "least_lattice_thermal_conductivity_at_300_K_by_Cahill's_model_in_W/(m_K)": 0.41, "lattice_thermal_conductivity_at_300_K_by_Slack's_formula_in_W/(m_K)": 1.9}, "notes_on_the_results": {"notes": ["Sound, from the elastic constants by VASP's MS2: in a polycrystal 3.61 km/s lengthwise and 1.87 in shear, from a bulk modulus of 50.7 GPa, a shear modulus of 21.3 GPa and a density of 6.09 g/cm³. Its acoustic impedance is 21.9 MRayl.", "The three waves' speeds in km/s are 3.36, 2.21 and 2.19 along a; 3.33, 2.19 and 2.19 along c. Over all directions they range from 1.48 to 3.84.", "Debye temperature: 200 K, from a mean speed of 2.07 km/s, which is over the single crystal's directions and weights the slowest waves most.", "Cahill's model gives 0.41 W/(m K) at 300 K for the conductivity that its lattice would have as a glass, which is roughly the least that it could have.", "Slack's formula gives 1.9 W/(m K) at 300 K, for 8 atoms in the primitive cell and a Grüneisen parameter of 1.87, which is only guessed from Poisson's ratio, 0.32. No scattering of phonons was calculated."]}, "run_times": {"this_calculation": ["The learned potential PET-OMat, finite-difference Hessian to precondition DFT's relaxation, 4 runs (8 atoms): 10 to 11 s each on 4 vCPUs (AMD EPYC), summing to 42 s.", "VASP, MS2 relaxation in a fixed cell for the elastic constants, 4 runs (8 atoms, 11×11×11 k-mesh, 3 steps): 22 to 35 min each on 32 vCPUs, summing to 1.8 h.", "Together these used 58 vCPU-hours."]}}